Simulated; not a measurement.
{"material": "amorphous Si₀.₆Be₀.₄O₀.₉₇N₀.₄₂ on 4H-SiC", "family": "amorphous insulators on GaN and silicon carbide", "design": {"channel": "4H-SiC", "host": "Si", "guest": "Be", "share": 0.4, "nitrogen": 0.3}, "what": "one cell of amorphous Si₀.₆Be₀.₄O₀.₉₇N₀.₄₂", "formula": "Be22N24O52Si33", "method": "Quenched from the melt with the learned potential PET-MAD, which also gave the vibrations, and relaxed with its cell in r²SCAN (our DFT code). The gap with vibrations is from one snapshot, so its difference from the gap at rest is noisy. A gap is at Γ. It passes over one filled level for every 20 anions, and up to as many empty ones that are spread over fewer than ten atoms. The optical permittivity is from r²SCAN in VASP.", "check_against_measurements": {"summary": "Barriers for holes were compared with 18 photoemission values from three groups, mostly of simple oxides on GaN. A change of insulator within one group's values was 0.63 eV off, against 1.03 eV for predicting no change, but among the metal oxides alone it was hardly better than predicting no change. Barriers for electrons failed the same check (1.6 eV off, no better than no change), and oxynitrides, the interface's own dipole and the other properties are unchecked.", "properties": {"barrier for holes": {"bar": "missed, with an error in a change of 0.63 eV, where 0.5 was allowed and predicting no change gives 1.03", "least_change_taken_as_resolved": "0.65 eV"}}, "failed": {"barrier for electrons": "an error in a change of 1.63 eV, against a bar of 0.50 and 1.60 for predicting no change"}}, "known_limit": "Against 12 measured cases on GaN and SiC, ten of this method's conduction edges were within about 0.8 eV, as often high as low. MgO's was about 3 eV too low, and that of an oxide of Al and Ti 1.5 eV too high. So a change in the barrier for electrons between insulators was no better than predicting none.", "caveats": ["By our own rule, a cell is partly crystallised if its cations' strongest Bragg peak is over half a perfect crystal's. Glassy ones have 0.15 to 0.4 of it, and some lie between.", "The hybrid's gaps of these glasses can miss those of real films by about 2 eV either way. Silica's is 9.9 eV against a measured 8.9 (Afanas'ev and Stesmans, 2000), and MgO's barriers on GaN are 2.3 eV for holes and 0.1 for electrons, against a measured 1.2 and 2.8 (Supardan and colleagues, 2019)."], "quench_ps": 13.8, "partly_crystallised": false, "density_g_cm3": 2.409, "optical_permittivity_zz": 2.707, "gap_ev": {"r2scan": 4.475, "hse06": 5.453, "dielectric_dependent_pbe0": 7.303, "dielectric_dependent_pbe0_with_vibrations": 7.105}, "cations": {"Be": {"anions_around": 3.227, "median_bond_angstrom": 1.615}, "Si": {"anions_around": 3.97, "median_bond_angstrom": 1.664}}, "largest_force_left_ev_angstrom": 0.052, "structure_from_learned_potential": {"lattice_angstrom": [[11.633, 0.0, 0.0], [0.0, 11.633, 0.0], [0.0, 0.0, 11.633]], "sites_fractional": [["O", 0.2299, 0.7481, 0.0369], ["N", 0.3467, 0.9445, 0.2565], ["O", 0.3019, 0.9984, 0.8177], ["Be", 0.249, 0.8609, 0.3193], ["Be", 0.9365, 0.5975, 0.3153], ["Si", 0.691, 0.0129, 0.3208], ["O", 0.3319, 0.515, 0.6437], ["N", 0.0028, 0.0205, 0.6979], ["Be", 0.6105, 0.7145, 0.6132], ["O", 0.5586, 0.0485, 0.2907], ["Be", 0.8722, 0.4086, 0.4241], ["Si", 0.5182, 0.6528, 0.8219], ["O", 0.8167, 0.6131, 0.7663], ["Be", 0.4849, 0.8788, 0.5558], ["Si", 0.812, 0.4806, 0.7197], ["O", 0.5663, 0.6134, 0.694], ["Si", 0.0234, 0.3562, 0.6105], ["Si", 0.0123, 0.8379, 0.2279], ["O", 0.2324, 0.9786, 0.0448], ["Be", 0.6027, 0.4896, 0.6555], ["Si", 0.4993, 0.3337, 0.2038], ["Si", 0.3649, 0.2444, 0.0143], ["O", 0.1328, 0.5922, 0.7136], ["Si", 0.3547, 0.0036, 0.1219], ["N", 0.7957, 0.2597, 0.0399], ["O", 0.5989, 0.236, 0.755], ["Be", 0.7426, 0.0191, 0.9833], ["O", 0.4048, 0.1863, 0.8958], ["O", 0.417, 0.1449, 0.674], ["O", 0.6276, 0.4735, 0.3973], ["O", 0.477, 0.5311, 0.881], ["O", 0.1951, 0.3545, 0.3348], ["O", 0.0024, 0.3812, 0.4699], ["O", 0.7384, 0.0805, 0.4335], ["N", 0.1786, 0.5535, 0.4717], ["Si", 0.7346, 0.2481, 0.765], ["O", 0.0373, 0.8554, 0.0832], ["Si", 0.344, 0.0653, 0.5744], ["Si", 0.1117, 0.1279, 0.6929], ["Si", 0.4472, 0.9884, 0.3539], ["O", 0.7019, 0.8783, 0.3285], ["O", 0.9903, 0.6984, 0.2389], ["Be", 0.7987, 0.379, 0.9617], ["Si", 0.7213, 0.2009, 0.4994], ["N", 0.245, 0.6458, 0.2522], ["O", 0.8711, 0.4758, 0.0147], ["O", 0.4198, 0.2624, 0.2958], ["N", 0.7306, 0.4803, 0.6016], ["O", 0.4718, 0.4641, 0.2479], ["Si", 0.9003, 0.1294, 0.6984], ["N", 0.462, 0.3458, 0.0585], ["Si", 0.6991, 0.1932, 0.124], ["O", 0.0396, 0.5101, 0.2932], ["N", 0.5697, 0.676, 0.2917], ["Si", 0.4681, 0.4908, 0.0157], ["Si", 0.7041, 0.7797, 0.9702], ["O", 0.573, 0.8354, 0.6448], ["O", 0.6772, 0.9131, 0.9444], ["Si", 0.1123, 0.447, 0.3914], ["O", 0.9099, 0.9259, 0.2429], ["O", 0.6411, 0.0997, 0.0295], ["Be", 0.4612, 0.2174, 0.4302], ["O", 0.2714, 0.7749, 0.4405], ["N", 0.1575, 0.1648, 0.8284], ["Be", 0.5567, 0.9914, 0.9679], ["N", 0.3339, 0.5394, 0.057], ["O", 0.9506, 0.7942, 0.7532], ["O", 0.1557, 0.3891, 0.6265], ["Si", 0.0556, 0.8883, 0.7453], ["Be", 0.3143, 0.3162, 0.3618], ["O", 0.6668, 0.6824, 0.4975], ["N", 0.0908, 0.9215, 0.8925], ["Be", 0.5328, 0.2591, 0.6429], ["Si", 0.312, 0.6719, 0.1241], ["N", 0.7722, 0.3823, 0.8186], ["O", 0.3697, 0.3316, 0.4831], ["N", 0.8351, 0.154, 0.8313], ["Si", 0.9987, 0.5006, 0.9825], ["Si", 0.118, 0.2729, 0.9147], ["O", 0.2105, 0.1068, 0.5975], ["Be", 0.6123, 0.7903, 0.3706], ["Si", 0.9003, 0.6973, 0.8353], ["Be", 0.2851, 0.9008, 0.7238], ["N", 0.1012, 0.523, 0.0803], ["O", 0.5724, 0.5579, 0.0794], ["O", 0.0003, 0.6063, 0.8831], ["N", 0.3995, 0.0921, 0.4466], ["Si", 0.5649, 0.682, 0.1492], ["O", 0.0624, 0.4083, 0.8805], ["O", 0.7599, 0.087, 0.2128], ["N", 0.8447, 0.5406, 0.3962], ["Be", 0.8632, 0.0131, 0.1634], ["Si", 0.4156, 0.0847, 0.8037], ["O", 0.3487, 0.1466, 0.1112], ["Be", 0.0504, 0.5202, 0.7797], ["Si", 0.2798, 0.6384, 0.3972], ["O", 0.6335, 0.6953, 0.8887], ["N", 0.4109, 0.5655, 0.4419], ["O", 0.4395, 0.7652, 0.812], ["Si", 0.7285, 0.5568, 0.476], ["N", 0.365, 0.9237, 0.6095], ["Si", 0.4064, 0.4527, 0.5439], ["N", 0.2349, 0.3215, 0.996], ["O", 0.7797, 0.3069, 0.4162], ["N", 0.7842, 0.1931, 0.6297], ["O", 0.8411, 0.7586, 0.9456], ["O", 0.4373, 0.7304, 0.1141], ["O", 0.5114, 0.4023, 0.6231], ["N", 0.0073, 0.2249, 0.6564], ["O", 0.671, 0.7579, 0.1019], ["Be", 0.1902, 0.0349, 0.8864], ["Be", 0.252, 0.8373, 0.5629], ["Be", 0.1023, 0.6016, 0.2109], ["O", 0.5036, 0.8751, 0.4252], ["Si", 0.8864, 0.1691, 0.9709], ["N", 0.6364, 0.2895, 0.2193], ["N", 0.8795, 0.029, 0.0235], ["O", 0.125, 0.8739, 0.2927], ["O", 0.458, 0.9612, 0.0447], ["O", 0.5191, 0.994, 0.8236], ["N", 0.1707, 0.8472, 0.6729], ["O", 0.5823, 0.2292, 0.5094], ["O", 0.9527, 0.4568, 0.6842], ["Be", 0.6848, 0.3567, 0.3325], ["Be", 0.9767, 0.937, 0.9866], ["O", 0.0148, 0.2231, 0.9936], ["Si", 0.1975, 0.5248, 0.6165], ["Be", 0.5056, 0.8697, 0.7574], ["Si", 0.5192, 0.5533, 0.3435], ["Si", 0.2211, 0.4553, 0.049], ["Si", 0.1602, 0.8631, 0.011]]}, "structure_after_r2scan": {"lattice_angstrom": [[12.031, 0.146, 0.005], [0.146, 11.362, 0.032], [0.005, 0.032, 11.563]], "sites_fractional": [["O", 0.2247, 0.7444, 0.0368], ["N", 0.3501, 0.9435, 0.262], ["O", 0.3019, 0.992, 0.8238], ["Be", 0.2498, 0.8676, 0.3232], ["Be", 0.94, 0.5989, 0.3151], ["Si", 0.687, 0.0097, 0.318], ["O", 0.3281, 0.5065, 0.6479], ["N", 0.0094, 0.0191, 0.6948], ["Be", 0.6145, 0.7201, 0.6123], ["O", 0.5574, 0.048, 0.294], ["Be", 0.8744, 0.4069, 0.4165], ["Si", 0.5191, 0.6505, 0.8198], ["O", 0.8189, 0.6231, 0.7572], ["Be", 0.4823, 0.8788, 0.5596], ["Si", 0.814, 0.4862, 0.7145], ["O", 0.5687, 0.6161, 0.6904], ["Si", 0.0231, 0.3593, 0.6075], ["Si", 0.018, 0.8457, 0.2332], ["O", 0.2366, 0.9756, 0.0525], ["Be", 0.6091, 0.4927, 0.65], ["Si", 0.4976, 0.3325, 0.2048], ["Si", 0.3578, 0.2436, 0.019], ["O", 0.1333, 0.5875, 0.7169], ["Si", 0.3557, 0.0015, 0.1259], ["N", 0.7953, 0.2599, 0.0377], ["O", 0.6098, 0.2417, 0.7493], ["Be", 0.7408, 0.0163, 0.9823], ["O", 0.3977, 0.1863, 0.8994], ["O", 0.4085, 0.1421, 0.6791], ["O", 0.6286, 0.4768, 0.395], ["O", 0.4752, 0.5278, 0.877], ["O", 0.1999, 0.3472, 0.3418], ["O", 0.0031, 0.3834, 0.4664], ["O", 0.7382, 0.0757, 0.4297], ["N", 0.1815, 0.5518, 0.4728], ["Si", 0.7417, 0.2502, 0.7608], ["O", 0.0405, 0.8613, 0.0874], ["Si", 0.3426, 0.0647, 0.5774], ["Si", 0.1122, 0.1284, 0.6875], ["Si", 0.4494, 0.9866, 0.357], ["O", 0.7005, 0.872, 0.3243], ["O", 0.9967, 0.7036, 0.2446], ["Be", 0.802, 0.3831, 0.9603], ["Si", 0.7263, 0.1996, 0.4949], ["N", 0.2431, 0.6418, 0.2524], ["O", 0.8756, 0.4756, 0.0165], ["O", 0.4244, 0.2598, 0.299], ["N", 0.7339, 0.4833, 0.5965], ["O", 0.4689, 0.465, 0.2514], ["Si", 0.9058, 0.1287, 0.6946], ["N", 0.4552, 0.3424, 0.0603], ["Si", 0.6975, 0.1959, 0.1196], ["O", 0.0437, 0.5097, 0.2948], ["N", 0.5625, 0.6782, 0.2904], ["Si", 0.4607, 0.4883, 0.0129], ["Si", 0.6979, 0.7748, 0.9687], ["O", 0.5729, 0.8417, 0.6478], ["O", 0.6745, 0.9124, 0.9411], ["Si", 0.1164, 0.4442, 0.3928], ["O", 0.9154, 0.9335, 0.2506], ["O", 0.6409, 0.1031, 0.0246], ["Be", 0.4673, 0.2157, 0.4335], ["O", 0.2686, 0.7767, 0.4413], ["N", 0.158, 0.1656, 0.8232], ["Be", 0.5559, 0.9964, 0.9705], ["N", 0.3285, 0.537, 0.0522], ["O", 0.9532, 0.8013, 0.7632], ["O", 0.1524, 0.3842, 0.6234], ["Si", 0.0617, 0.8864, 0.7492], ["Be", 0.318, 0.3085, 0.3671], ["O", 0.6658, 0.6885, 0.4924], ["N", 0.0938, 0.9252, 0.8965], ["Be", 0.5509, 0.2712, 0.6367], ["Si", 0.3082, 0.6698, 0.1242], ["N", 0.7764, 0.3873, 0.8155], ["O", 0.3756, 0.329, 0.4873], ["N", 0.8409, 0.1542, 0.827], ["Si", 0.9987, 0.5007, 0.9841], ["Si", 0.1148, 0.2686, 0.9159], ["O", 0.2106, 0.1063, 0.5937], ["Be", 0.6132, 0.7857, 0.3732], ["Si", 0.8967, 0.7008, 0.8367], ["Be", 0.2884, 0.8923, 0.7297], ["N", 0.0997, 0.5257, 0.0797], ["O", 0.5607, 0.5555, 0.077], ["O", 0.9949, 0.6069, 0.882], ["N", 0.4043, 0.0916, 0.4522], ["Si", 0.5537, 0.6821, 0.1477], ["O", 0.0596, 0.4064, 0.8813], ["O", 0.7533, 0.083, 0.2088], ["N", 0.843, 0.542, 0.3876], ["Be", 0.8596, 0.0113, 0.1645], ["Si", 0.4077, 0.0823, 0.8078], ["O", 0.3436, 0.147, 0.1189], ["Be", 0.0469, 0.5207, 0.7789], ["Si", 0.2785, 0.6374, 0.3975], ["O", 0.6323, 0.6897, 0.885], ["N", 0.4095, 0.5681, 0.445], ["O", 0.4413, 0.7664, 0.8125], ["Si", 0.7296, 0.5599, 0.468], ["N", 0.3614, 0.9182, 0.6112], ["Si", 0.407, 0.4535, 0.5464], ["N", 0.2281, 0.3175, 0.9984], ["O", 0.7813, 0.3062, 0.4089], ["N", 0.7901, 0.1918, 0.625], ["O", 0.8314, 0.7515, 0.9488], ["O", 0.4279, 0.7301, 0.1135], ["O", 0.5171, 0.4092, 0.6191], ["N", 0.0066, 0.2252, 0.6511], ["O", 0.6574, 0.7553, 0.0988], ["Be", 0.19, 0.035, 0.8812], ["Be", 0.2524, 0.8364, 0.5667], ["Be", 0.1039, 0.6036, 0.2126], ["O", 0.5065, 0.8719, 0.4293], ["Si", 0.8855, 0.1666, 0.9695], ["N", 0.6338, 0.2926, 0.2152], ["N", 0.8747, 0.0239, 0.0226], ["O", 0.1299, 0.882, 0.2915], ["O", 0.4606, 0.9657, 0.0494], ["O", 0.5146, 0.9956, 0.8282], ["N", 0.1755, 0.8417, 0.6804], ["O", 0.5907, 0.2308, 0.5072], ["O", 0.9529, 0.4621, 0.6815], ["Be", 0.6849, 0.3596, 0.3276], ["Be", 0.9803, 0.9407, 0.9886], ["O", 0.0123, 0.2154, 0.9904], ["Si", 0.1981, 0.5199, 0.6186], ["Be", 0.509, 0.8714, 0.7624], ["Si", 0.5157, 0.5552, 0.3459], ["Si", 0.2169, 0.4567, 0.046], ["Si", 0.1607, 0.8663, 0.016]]}, "run_times": ["r²SCAN and HSE06 on the channel's crystal in our DFT code (8 atoms): 8 s on 16 vCPUs (Intel Xeon).", "melt, quench and vibrations of the glass with PET-MAD, 6 runs (131 atoms): 2,551 to 3,394 s each on 4 vCPUs (AMD EPYC).", "r²SCAN relaxation of the glass in our DFT code, 6 runs (131 atoms): 163 to 648 s each on 16 vCPUs (AMD EPYC, Intel Xeon).", "levels of the glass in our DFT code, once with HSE06 and twice with dielectric-dependent PBE0, 6 runs (131 atoms): 160 to 333 s each on 16 vCPUs (AMD EPYC, Intel Xeon).", "melt and quench of the insulator on the channel with PET-MAD, 10 runs (298 atoms): 1,390 to 1,984 s each on 16 vCPUs (AMD EPYC).", "r²SCAN relaxation of the stack in our DFT code, 10 runs (394 atoms): 148 to 304 s each on 16 vCPUs (AMD EPYC, Intel Xeon)."]}